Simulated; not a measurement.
{"formula": "MoRh3", "space_group": "P6_3/mmc", "property": "core-level shift in X-ray photoemission", "of": {"line": "Rh 3d", "reference": "rhodium, in space group 225"}, "method": {"name": "r²SCAN without spin–orbit coupling, with a core electron lifted to the Fermi level on one atom in a supercell of 48 atoms, and the valence electrons relaxed (ΔSCF). Our own script subtracts the reference crystal's result", "program": "VASP 6.6.1", "known_error": "In our tests on 43 lines of metals it missed the measured shifts by 0.3 eV on average, and Pd's and Pt's in intermetallics were about 0.6 too high."}, "notes": ["A positive shift is a higher binding energy than the reference's. The initial-state part is from the level's depth in the ground state, and the screening part is positive where the hole is screened less well than in the reference. Satellites, vibrations and surfaces are left out.", "The level's depth is from the crystal's own cell, and the screening part from two runs of the supercell with the same settings, with the hole and without. There the hole's atom is a species of its own, and the others may have softer PAW files.", "The reference was calculated at its measured structure."], "values": {"binding_energy_from_the_fermi_level_eV": 307.39, "binding_energy_shift_eV": 0.19, "initial_state_part_eV": 0.12, "screening_part_eV": 0.07, "counted_from": "the Fermi level", "reference_counted_from": "the Fermi level"}, "structure": {"cell": {"a": 5.46, "c": 4.337}, "sites": [["Mo", "2c", "1/3", "2/3", 0.25], ["Rh", "6h", 0.8331, 0.6662, 0.25]], "relaxed_in": "r²SCAN", "starting_structure": "a measured one from the Crystallography Open Database"}, "ground_state": {"method": "r²SCAN", "program": "our DFT code", "energy_above_hull_meV_per_atom": 0, "magnetic_order": "none"}, "run_times": {"this_property": ["VASP, r²SCAN ground state with its core levels, 2 runs: 19 s (1 atom, 25×25×25 k-mesh) and 75 s (8 atoms, 972 k-points) on 16 vCPUs.", "VASP, r²SCAN ΔSCF core-level binding energy from a ground state and a core-hole run, 2 runs (4×4×4 k-mesh): 7.0 min (27 atoms) and 28 min (48 atoms) on 16 vCPUs (AMD EPYC).", "Together these used 9.7 vCPU-hours.", "Its runs, timed or not, include those on its reference."]}}